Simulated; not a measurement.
{"formula": "Ti2VAg", "space_group": "P4/mmm", "property": "electric field gradients and quadrupole couplings", "method": {"name": "r²SCAN", "program": "dft", "known_error": "In our tests on 74 crystals, none a known magnet or with a U, 83 quadrupole couplings lay typically 10% from the measured ones, but small ones can be far off, and in four salts with nearly degenerate d orbitals Fe's Mössbauer splittings were mostly 1.6 to 3 times too large."}, "notes": ["The gradients are for atoms at rest. Vzz is the tensor's principal value of largest size. A coupling is the size of eQVzz/h, for the isotope's tabulated quadrupole moment Q (Stone, IAEA, INDC(NDS)-0833, 2021).", "The gradients are those of the magnetic state, whose order, uneven filling of the orbitals or slight distortion can give a site a gradient or an asymmetry that the structure's symmetry forbids. Where it makes a site's atoms differ, the largest is given. An NQR line leaves out the hyperfine field of that order, which would split it.", "The remaining notes are on the crystal's structure and ground state.", "r²SCAN can give a metal moments that are too large, or that the real one lacks, and can choose the wrong order."], "caution": "Some of these results are doubtful; see the notes after them.", "values": {"sites": {"Ti": {"Vzz_1e21_V_per_m2": 0.61, "asymmetry": 0.0, "isotope": "49Ti", "quadrupole_coupling_size_MHz": 3.66, "highest_NQR_line_MHz": 0.784}, "V": {"Vzz_1e21_V_per_m2": 5.45, "asymmetry": 0.0, "Vzz_axis": "along c", "isotope": "51V", "quadrupole_coupling_size_MHz": 6.85, "highest_NQR_line_MHz": 1.47}, "Ag": {"Vzz_1e21_V_per_m2": -9.97, "asymmetry": 0.0}}}, "structure": {"cell": {"a": 3.103, "c": 6.792}, "sites": [["Ti", "2g", 0, 0, 0.2246], ["V", "1c", 0.5, 0.5, 0], ["Ag", "1d", 0.5, 0.5, 0.5]], "relaxed_in": "r²SCAN", "starting_structure": "a calculated one from the Alexandria database"}, "ground_state": {"method": "r²SCAN", "program": "dft", "energy_above_hull_meV_per_atom": 43, "magnetic_order": "ferromagnetic", "kind_of_order_is_decided_in_this_method": false}, "notes_on_the_results": {"notes": ["By Löwdin's projections, V's d orbitals hold 4.03 electrons, and dxy + dx²−y² − (dxz + dyz)/2 − dz² is −0.03, with z along the axis of Vzz. These counts move charge from anions to cations, so they compare only between sites with like neighbours, and to about 0.03 electron. A positive imbalance makes Vzz more positive, but uneven p orbitals, which aren't counted, often outweigh it.", "At Ti and Ag, a coarser mesh of k-points may change the gradient by up to a quarter, or by 0.04 × 10²¹ V/m² where it is small.", "The remaining notes are on the crystal's structure and ground state.", "The magnetic order is undecided, since the lowest states are too close to rank with confidence."]}, "run_times": {"this_property": ["r²SCAN single point with electric field gradients, 2 runs (4 atoms, spin-polarised): 40 s (5,776 k-points) and 2.4 min (15,552 k-points) on 16 vCPUs (Intel Xeon).", "r²SCAN single point (4 atoms, 3,456 k-points, spin-polarised): 1.9 min on 4 vCPUs (Intel Xeon).", "Together these used 56 vCPU-minutes."]}}